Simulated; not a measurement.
{"material": "monolayer ZrSe₂ on NiAl(110)", "family": "contacts to monolayer semiconductors", "design": {"channel": "ZrSe2", "contact": "NiAl", "face": null}, "system": "monolayer ZrSe₂ on NiAl(110)", "channel": "ZrSe₂", "contact": "NiAl", "contact_structure": "B2", "contact_face": "(110)", "method": "One unstrained sheet on a slab of the contact, relaxed in r²SCAN+rVV10 by our DFT code, with 0.1 eV of Gaussian smearing, from a structure that the learned potential PET-MAD had chosen and relaxed. The free sheet's HSE06 band edges, with spin–orbit shifts from r²SCAN in VASP, are placed by the electrostatic potential at the sheet's innermost atoms. The values are the cells' weighted mean.", "check_against_measurements": {"summary": "Against published spectra of 18 monolayers on clean conductors (such as those of Bruix et al.), hole barriers were 0.20 eV off (root mean square, and 0.64 at worst), and the change from one channel to another 0.13 eV off, while three monolayer transistors' electron barriers (Xing et al. and Liu et al.) were 0.16 to 0.63 eV under the calculated ones. The change from one contact to another is much less sure: in those spectra it was 0.23 eV off, no better than predicting no change (0.20), and in devices, mostly of thicker flakes that were calculated as one sheet, it was 0.34 eV off against 0.42, a gain that rests on one laboratory's series, with only 5 of 14 large calculated changes measured at half their size or more. One more measured contact gave no result, as its relaxation didn't settle. A later comparison, with one spectrum each of MoSSe, WSSe, PtTe₂, phosphorene, arsenene and PbI₂ (such as that of Sakano et al.), was worse: their hole barriers were 0.38 eV off (0.73 for phosphorene), and a change of channel 0.41 eV, against 0.73 for predicting none. Beyond those, only the dichalcogenides of Mo and W, PtSe₂, InSe and GaSe were compared. The other properties, the metallic compounds and most of the other contacts weren't.", "properties": {"electron barrier": {"bar": "missed, with an error of 0.23 eV in a change of contact in spectra, against 0.20 for predicting no change, though it met the bar in devices and, over all the spectra, for a change of channel", "least_change_taken_as_resolved": "0.45 eV"}, "hole barrier": {"bar": "missed, with an error of 0.23 eV in a change of contact in spectra, against 0.20 for predicting no change, though it met the bar in devices and, over all the spectra, for a change of channel", "least_change_taken_as_resolved": "0.45 eV"}}, "failed": {"a barrier's change between two contacts, against spectra": "an error in a change of 0.23 eV, against a bar of 0.40 and 0.20 for predicting no change, though it beat that against devices"}}, "limits": "This is an ideal, clean and static contact to an undoped sheet, unlike a metal that is evaporated straight onto one. The free sheet's edges are moved rigidly, which leaves out the contact's screening of the gap and the mixing of their states. Barriers read from transistors can be far lower. Only pure Fe, Co and Ni have spin, and no charge density wave is looked for, though a contact's free top layer can relax into one. The sheet can shift one thin slab's work function by up to about 0.3 eV.", "caution": "Some of these results are doubtful; see the notes after them.", "definitions": "The electron barrier is the sheet's conduction edge less the Fermi level, and the hole barrier the Fermi level less its valence edge. The spacing is between the two facing planes of atoms. The work of separation parts the two without letting either relax.", "free_sheet": {"structure": "1T", "lattice_A": [3.792, 3.792], "ionisation_energy_eV": 6.015, "electron_affinity_eV": 4.972}, "values": {"electron_barrier_eV": 0.267, "hole_barrier_eV": 0.776, "work_function_of_slab_underside_eV": 4.889, "vacuum_level_change_on_adding_sheet_eV": 0.053, "rigid_work_of_separation_J_per_m2": 0.689, "spacing_between_outer_planes_A": 2.46}, "cells": [{"contact_thickness": "5 planes", "contact_strains": [0.027, -0.0369], "area_A2": 137.0, "weight": 0.5, "values": {"electron_barrier_eV": 0.267, "hole_barrier_eV": 0.775, "work_function_of_slab_underside_eV": 4.885, "vacuum_level_change_on_adding_sheet_eV": 0.06, "rigid_work_of_separation_J_per_m2": 0.7, "spacing_between_outer_planes_A": 2.459}, "largest_force_eV_per_A": 0.014, "structure_from_learned_potential": {"cell_A": [[-1.896, 9.853, 0.0], [-13.273, -3.284, 0.0], [0.0, 0.0, 27.972]], "symbols": ["Zr", "Se", "Se", "Zr", "Se", "Se", "Zr", "Se", "Se", "Zr", "Se", "Se", "Zr", "Se", "Se", "Zr", "Se", "Se", "Zr", "Se", "Se", "Zr", "Se", "Se", "Zr", "Se", "Se", "Zr", "Se", "Se", "Zr", "Se", "Se", "Al", "Al", "Al", "Al", "Al", "Al", "Al", "Al", "Al", "Al", "Al", "Al", "Ni", "Ni", "Ni", "Ni", "Ni", "Ni", "Ni", "Ni", "Ni", "Ni", "Ni", "Ni", "Al", "Al", "Al", "Al", "Al", "Al", "Al", "Al", "Al", "Al", "Al", "Al", "Ni", "Ni", "Ni", "Ni", "Ni", "Ni", "Ni", "Ni", "Ni", "Ni", "Ni", "Ni", "Al", "Al", "Al", "Al", "Al", "Al", "Al", "Al", "Al", "Al", "Al", "Al", "Ni", "Ni", "Ni", "Ni", "Ni", "Ni", "Ni", "Ni", "Ni", "Ni", "Ni", "Ni", "Al", "Al", "Al", "Al", "Al", "Al", "Al", "Al", "Al", "Al", "Al", "Al", "Ni", "Ni", "Ni", "Ni", "Ni", "Ni", "Ni", "Ni", "Ni", "Ni", "Ni", "Ni", "Al", "Al", "Al", "Al", "Al", "Al", "Al", "Al", "Al", "Al", "Al", "Al", "Ni", "Ni", "Ni", "Ni", "Ni", "Ni", "Ni", "Ni", "Ni", "Ni", "Ni", "Ni"], "positions_A": [[-17.721, 4.816, 19.344], [-17.76, 6.991, 20.933], [-15.804, 5.984, 17.814], [-19.633, 8.089, 19.333], [-19.648, 10.273, 20.919], [-17.66, 9.206, 17.85], [-13.906, 4.834, 19.401], [-13.852, 7.02, 20.972], [-12.127, 5.962, 17.644], [-15.796, 8.113, 19.496], [-15.734, 10.36, 20.945], [-13.978, 9.195, 17.75], [-17.711, 11.408, 19.454], [-17.726, 13.62, 20.95], [-15.877, 12.52, 17.758], [-10.125, 4.859, 19.236], [-10.112, 7.008, 20.838], [-8.196, 5.925, 17.622], [-12.017, 8.122, 19.331], [-11.95, 10.371, 20.781], [-10.184, 9.124, 17.532], [-13.886, 11.436, 19.274], [-13.851, 13.598, 20.858], [-12.04, 12.562, 17.541], [-6.306, 4.834, 19.302], [-6.378, 7.022, 20.844], [-4.341, 5.889, 17.693], [-8.263, 8.112, 19.253], [-8.307, 10.31, 20.786], [-6.311, 9.164, 17.648], [-10.109, 11.41, 19.127], [-10.134, 13.556, 20.751], [-8.1, 12.552, 17.559], [-3.782, 7.681, 15.141], [-14.23, 1.63, 15.192], [-5.691, 5.509, 15.154], [-2.854, 2.757, 15.252], [0.009, -0.027, 15.22], [-10.419, 6.0, 15.134], [-7.608, 3.31, 15.124], [-4.727, 0.568, 15.165], [-12.339, 3.808, 15.102], [-9.481, 1.075, 15.114], [-6.616, -1.638, 15.12], [-11.364, -1.133, 15.211], [-3.341, 5.227, 15.068], [-0.466, 2.455, 15.021], [-5.253, 3.006, 15.117], [-2.355, 0.291, 14.98], [-1.42, 7.356, 15.027], [-9.983, 3.492, 15.145], [-7.107, 0.831, 14.999], [-6.15, 7.988, 15.067], [-11.853, 1.335, 15.004], [-8.967, -1.353, 15.134], [-8.055, 5.772, 15.185], [-12.771, 6.246, 15.16], [-3.318, -0.821, 13.133], [-2.37, 6.295, 13.133], [-7.111, 6.842, 13.133], [-4.266, 4.105, 13.133], [-1.422, 1.368, 13.133], [-9.955, -2.463, 13.133], [-9.007, 4.653, 13.133], [-6.162, 1.916, 13.133], [-13.747, 5.2, 13.133], [-10.903, 2.463, 13.133], [-8.059, -0.274, 13.133], [-12.799, 0.274, 13.133], [-4.74, 6.568, 13.104], [-1.896, 3.832, 13.104], [-6.636, 4.379, 13.104], [-3.792, 1.642, 13.104], [-2.844, 8.758, 13.104], [-11.377, 4.926, 13.104], [-8.533, 2.19, 13.104], [-5.688, -0.547, 13.104], [-13.273, 2.737, 13.104], [-10.429, 0.0, 13.104], [-9.481, 7.116, 13.104], [-12.325, -2.19, 13.104], [-4.74, 0.547, 11.108], [-3.792, 7.663, 11.108], [-6.636, -1.642, 11.108], [-5.688, 5.474, 11.108], [-2.844, 2.737, 11.108], [-11.377, -1.095, 11.108], [-10.429, 6.021, 11.108], [-7.585, 3.284, 11.108], [0.0, 0.0, 11.108], [-12.325, 3.832, 11.108], [-9.481, 1.095, 11.108], [-0.948, 4.926, 11.108], [-6.162, 7.937, 11.109], [-3.318, 5.2, 11.109], [-8.059, 5.747, 11.109], [-5.214, 3.011, 11.109], [-2.37, 0.274, 11.109], [-12.799, 6.295, 11.109], [-9.955, 3.558, 11.109], [-7.111, 0.821, 11.109], [-1.422, 7.39, 11.109], [-11.851, 1.368, 11.109], [-9.007, -1.368, 11.109], [-0.474, 2.463, 11.109], [-6.162, 1.916, 9.077], [-3.318, -0.821, 9.077], [-8.059, -0.274, 9.077], [-7.111, 6.842, 9.077], [-4.266, 4.105, 9.077], [-12.799, 0.274, 9.077], [-9.955, -2.463, 9.077], [-9.007, 4.653, 9.077], [-1.422, 1.368, 9.077], [-13.747, 5.2, 9.077], [-10.903, 2.463, 9.077], [-2.37, 6.295, 9.077], [-5.688, -0.547, 9.131], [-4.74, 6.568, 9.131], [-9.481, 7.116, 9.131], [-6.636, 4.379, 9.131], [-3.792, 1.642, 9.131], [-12.325, -2.19, 9.131], [-11.377, 4.926, 9.131], [-8.533, 2.19, 9.131], [-2.844, 8.758, 9.131], [-13.273, 2.737, 9.131], [-10.429, 0.0, 9.131], [-1.896, 3.832, 9.131], [-7.585, 3.284, 7.0], [-4.74, 0.547, 7.0], [-9.481, 1.095, 7.0], [-6.636, -1.642, 7.0], [-5.688, 5.474, 7.0], [-0.948, 4.926, 7.0], [-11.377, -1.095, 7.0], [-10.429, 6.021, 7.0], [-2.844, 2.737, 7.0], [0.0, 0.0, 7.0], [-12.325, 3.832, 7.0], [-3.792, 7.663, 7.0], [-7.111, 0.821, 7.163], [-6.162, 7.937, 7.163], [-9.007, -1.368, 7.163], [-8.059, 5.747, 7.163], [-5.214, 3.011, 7.163], [-0.474, 2.463, 7.163], [-12.799, 6.295, 7.163], [-9.955, 3.558, 7.163], [-2.37, 0.274, 7.163], [-1.422, 7.39, 7.163], [-11.851, 1.368, 7.163], [-3.318, 5.2, 7.163]]}, "structure_after_dft": {"cell_A": [[-1.896, 9.853, 0.0], [-13.273, -3.284, 0.0], [0.0, 0.0, 27.972]], "symbols": ["Zr", "Se", "Se", "Zr", "Se", "Se", "Zr", "Se", "Se", "Zr", "Se", "Se", "Zr", "Se", "Se", "Zr", "Se", "Se", "Zr", "Se", "Se", "Zr", "Se", "Se", "Zr", "Se", "Se", "Zr", "Se", "Se", "Zr", "Se", "Se", "Al", "Al", "Al", "Al", "Al", "Al", "Al", "Al", "Al", "Al", "Al", "Al", "Ni", "Ni", "Ni", "Ni", "Ni", "Ni", "Ni", "Ni", "Ni", "Ni", "Ni", "Ni", "Al", "Al", "Al", "Al", "Al", "Al", "Al", "Al", "Al", "Al", "Al", "Al", "Ni", "Ni", "Ni", "Ni", "Ni", "Ni", "Ni", "Ni", "Ni", "Ni", "Ni", "Ni", "Al", "Al", "Al", "Al", "Al", "Al", "Al", "Al", "Al", "Al", "Al", "Al", "Ni", "Ni", "Ni", "Ni", "Ni", "Ni", "Ni", "Ni", "Ni", "Ni", "Ni", "Ni", "Al", "Al", "Al", "Al", "Al", "Al", "Al", "Al", "Al", "Al", "Al", "Al", "Ni", "Ni", "Ni", "Ni", "Ni", "Ni", "Ni", "Ni", "Ni", "Ni", "Ni", "Ni", "Al", "Al", "Al", "Al", "Al", "Al", "Al", "Al", "Al", "Al", "Al", "Al", "Ni", "Ni", "Ni", "Ni", "Ni", "Ni", "Ni", "Ni", "Ni", "Ni", "Ni", "Ni"], "positions_A": [[-17.654, 4.749, 19.248], [-17.706, 6.94, 20.828], [-15.731, 5.947, 17.727], [-19.562, 8.031, 19.232], [-19.582, 10.221, 20.801], [-17.576, 9.156, 17.756], [-13.854, 4.815, 19.356], [-13.799, 6.995, 20.899], [-12.079, 5.961, 17.592], [-15.755, 8.08, 19.434], [-15.687, 10.323, 20.868], [-13.912, 9.185, 17.71], [-17.652, 11.35, 19.356], [-17.666, 13.567, 20.851], [-15.791, 12.492, 17.674], [-10.06, 4.852, 19.197], [-10.051, 6.996, 20.78], [-8.15, 5.884, 17.573], [-11.957, 8.123, 19.297], [-11.869, 10.356, 20.71], [-10.117, 9.085, 17.468], [-13.827, 11.42, 19.242], [-13.799, 13.583, 20.799], [-11.996, 12.551, 17.49], [-6.248, 4.802, 19.222], [-6.304, 6.982, 20.762], [-4.261, 5.832, 17.566], [-8.181, 8.062, 19.188], [-8.236, 10.281, 20.682], [-6.242, 9.084, 17.52], [-10.03, 11.406, 19.033], [-10.066, 13.532, 20.675], [-8.03, 12.528, 17.464], [-3.782, 7.687, 15.14], [-14.235, 1.642, 15.204], [-5.704, 5.512, 15.155], [-2.854, 2.759, 15.232], [0.009, -0.022, 15.224], [-10.421, 6.001, 15.136], [-7.618, 3.308, 15.127], [-4.733, 0.573, 15.162], [-12.345, 3.815, 15.114], [-9.485, 1.082, 15.126], [-6.615, -1.64, 15.116], [-11.364, -1.127, 15.22], [-3.354, 5.239, 15.136], [-0.467, 2.466, 15.042], [-5.264, 2.991, 15.142], [-2.36, 0.296, 15.001], [-1.425, 7.367, 15.043], [-9.995, 3.486, 15.171], [-7.115, 0.831, 15.03], [-6.147, 8.014, 15.13], [-11.856, 1.341, 15.03], [-8.96, -1.328, 15.164], [-8.065, 5.77, 15.209], [-12.763, 6.257, 15.195], [-3.318, -0.821, 13.154], [-2.37, 6.295, 13.154], [-7.111, 6.842, 13.154], [-4.266, 4.105, 13.154], [-1.422, 1.368, 13.154], [-9.955, -2.463, 13.154], [-9.007, 4.653, 13.154], [-6.162, 1.916, 13.154], [-13.747, 5.2, 13.154], [-10.903, 2.463, 13.154], [-8.059, -0.274, 13.154], [-12.799, 0.274, 13.154], [-4.74, 6.568, 13.152], [-1.896, 3.832, 13.152], [-6.636, 4.379, 13.152], [-3.792, 1.642, 13.152], [-2.844, 8.758, 13.152], [-11.377, 4.926, 13.152], [-8.533, 2.19, 13.152], [-5.688, -0.547, 13.152], [-13.273, 2.737, 13.152], [-10.429, 0.0, 13.152], [-9.481, 7.116, 13.152], [-12.325, -2.19, 13.152], [-4.74, 0.547, 11.147], [-3.792, 7.663, 11.147], [-6.636, -1.642, 11.147], [-5.688, 5.474, 11.147], [-2.844, 2.737, 11.147], [-11.377, -1.095, 11.147], [-10.429, 6.021, 11.147], [-7.585, 3.284, 11.147], [0.0, 0.0, 11.147], [-12.325, 3.832, 11.147], [-9.481, 1.095, 11.147], [-0.948, 4.926, 11.147], [-6.162, 7.937, 11.137], [-3.318, 5.2, 11.137], [-8.059, 5.747, 11.137], [-5.214, 3.011, 11.137], [-2.37, 0.274, 11.137], [-12.799, 6.295, 11.137], [-9.955, 3.558, 11.137], [-7.111, 0.821, 11.137], [-1.422, 7.39, 11.137], [-11.851, 1.368, 11.137], [-9.007, -1.368, 11.137], [-0.474, 2.463, 11.137], [-6.162, 1.916, 9.124], [-3.318, -0.821, 9.124], [-8.059, -0.274, 9.124], [-7.111, 6.842, 9.124], [-4.266, 4.105, 9.124], [-12.799, 0.274, 9.124], [-9.955, -2.463, 9.124], [-9.007, 4.653, 9.124], [-1.422, 1.368, 9.124], [-13.747, 5.2, 9.124], [-10.903, 2.463, 9.124], [-2.37, 6.295, 9.124], [-5.688, -0.547, 9.153], [-4.74, 6.568, 9.153], [-9.481, 7.116, 9.153], [-6.636, 4.379, 9.153], [-3.792, 1.642, 9.153], [-12.325, -2.19, 9.153], [-11.377, 4.926, 9.153], [-8.533, 2.19, 9.153], [-2.844, 8.758, 9.153], [-13.273, 2.737, 9.153], [-10.429, 0.0, 9.153], [-1.896, 3.832, 9.153], [-7.585, 3.284, 7.019], [-4.74, 0.547, 7.019], [-9.481, 1.095, 7.019], [-6.636, -1.642, 7.019], [-5.688, 5.474, 7.019], [-0.948, 4.926, 7.019], [-11.377, -1.095, 7.019], [-10.429, 6.021, 7.019], [-2.844, 2.737, 7.019], [0.0, 0.0, 7.019], [-12.325, 3.832, 7.019], [-3.792, 7.663, 7.019], [-7.111, 0.821, 7.233], [-6.162, 7.937, 7.233], [-9.007, -1.368, 7.233], [-8.059, 5.747, 7.233], [-5.214, 3.011, 7.233], [-0.474, 2.463, 7.233], [-12.799, 6.295, 7.233], [-9.955, 3.558, 7.233], [-2.37, 0.274, 7.233], [-1.422, 7.39, 7.233], [-11.851, 1.368, 7.233], [-3.318, 5.2, 7.233]]}}, {"contact_thickness": "6 planes", "contact_strains": [0.027, -0.0369], "area_A2": 137.0, "weight": 0.5, "values": {"electron_barrier_eV": 0.266, "hole_barrier_eV": 0.776, "work_function_of_slab_underside_eV": 4.893, "vacuum_level_change_on_adding_sheet_eV": 0.046, "rigid_work_of_separation_J_per_m2": 0.677, "spacing_between_outer_planes_A": 2.461}, "largest_force_eV_per_A": 0.034, "structure_from_learned_potential": {"cell_A": [[-1.896, 9.853, 0.0], [-13.273, -3.284, 0.0], [0.0, 0.0, 30.011]], "symbols": ["Zr", "Se", "Se", "Zr", "Se", "Se", "Zr", "Se", "Se", "Zr", "Se", "Se", "Zr", "Se", "Se", "Zr", "Se", "Se", "Zr", "Se", "Se", "Zr", "Se", "Se", "Zr", "Se", "Se", "Zr", "Se", "Se", "Zr", "Se", "Se", "Al", "Al", "Al", "Al", "Al", "Al", "Al", "Al", "Al", "Al", "Al", "Al", "Ni", "Ni", "Ni", "Ni", "Ni", "Ni", "Ni", "Ni", "Ni", "Ni", "Ni", "Ni", "Al", "Al", "Al", "Al", "Al", "Al", "Al", "Al", "Al", "Al", "Al", "Al", "Ni", "Ni", "Ni", "Ni", "Ni", "Ni", "Ni", "Ni", "Ni", "Ni", "Ni", "Ni", "Al", "Al", "Al", "Al", "Al", "Al", "Al", "Al", "Al", "Al", "Al", "Al", "Ni", "Ni", "Ni", "Ni", "Ni", "Ni", "Ni", "Ni", "Ni", "Ni", "Ni", "Ni", "Al", "Al", "Al", "Al", "Al", "Al", "Al", "Al", "Al", "Al", "Al", "Al", "Ni", "Ni", "Ni", "Ni", "Ni", "Ni", "Ni", "Ni", "Ni", "Ni", "Ni", "Ni", "Al", "Al", "Al", "Al", "Al", "Al", "Al", "Al", "Al", "Al", "Al", "Al", "Ni", "Ni", "Ni", "Ni", "Ni", "Ni", "Ni", "Ni", "Ni", "Ni", "Ni", "Ni", "Al", "Al", "Al", "Al", "Al", "Al", "Al", "Al", "Al", "Al", "Al", "Al", "Ni", "Ni", "Ni", "Ni", "Ni", "Ni", "Ni", "Ni", "Ni", "Ni", "Ni", "Ni"], "positions_A": [[-24.778, 2.244, 21.424], [-24.825, 4.447, 22.949], [-22.86, 3.318, 19.82], [-26.683, 5.517, 21.316], [-26.759, 7.701, 22.88], [-24.736, 6.62, 19.772], [-20.974, 2.266, 21.458], [-20.947, 4.468, 22.967], [-19.187, 3.398, 19.675], [-22.885, 5.526, 21.442], [-22.886, 7.714, 23.011], [-21.054, 6.688, 19.788], [-24.799, 8.799, 21.456], [-24.779, 11.002, 22.998], [-22.88, 9.91, 19.893], [-17.181, 2.28, 21.182], [-17.156, 4.422, 22.799], [-15.244, 3.398, 19.539], [-19.091, 5.548, 21.341], [-19.026, 7.713, 22.934], [-17.233, 6.632, 19.645], [-20.969, 8.812, 21.479], [-20.878, 11.073, 22.907], [-19.197, 9.861, 19.634], [-13.402, 2.232, 21.227], [-13.45, 4.388, 22.85], [-11.404, 3.368, 19.727], [-15.274, 5.542, 21.261], [-15.324, 7.71, 22.83], [-13.304, 6.613, 19.655], [-17.219, 8.814, 21.279], [-17.206, 11.04, 22.762], [-15.305, 9.824, 19.588], [-3.807, 7.656, 17.113], [-14.213, 1.648, 17.143], [-5.693, 5.442, 17.189], [-2.824, 2.708, 17.18], [-0.002, 0.014, 17.154], [-10.434, 6.055, 17.226], [-7.582, 3.269, 17.282], [-4.738, 0.507, 17.198], [-12.336, 3.864, 17.207], [-9.472, 1.112, 17.226], [-6.641, -1.649, 17.159], [-11.36, -1.071, 17.149], [-3.313, 5.184, 17.034], [-0.445, 2.51, 17.167], [-5.182, 3.0, 17.11], [-2.365, 0.239, 17.211], [-1.45, 7.363, 17.156], [-9.969, 3.572, 17.064], [-7.093, 0.805, 17.054], [-6.17, 7.871, 17.106], [-11.845, 1.39, 17.002], [-9.006, -1.335, 17.051], [-8.072, 5.737, 17.03], [-12.815, 6.338, 17.198], [-3.318, -0.821, 15.156], [-2.37, 6.295, 15.156], [-7.111, 6.842, 15.156], [-4.266, 4.105, 15.156], [-1.422, 1.368, 15.156], [-9.955, -2.463, 15.156], [-9.007, 4.653, 15.156], [-6.162, 1.916, 15.156], [-13.747, 5.2, 15.156], [-10.903, 2.463, 15.156], [-8.059, -0.274, 15.156], [-12.799, 0.274, 15.156], [-4.74, 6.568, 15.128], [-1.896, 3.832, 15.128], [-6.636, 4.379, 15.128], [-3.792, 1.642, 15.128], [-2.844, 8.758, 15.128], [-11.377, 4.926, 15.128], [-8.533, 2.19, 15.128], [-5.688, -0.547, 15.128], [-13.273, 2.737, 15.128], [-10.429, 0.0, 15.128], [-9.481, 7.116, 15.128], [-12.325, -2.19, 15.128], [-4.74, 0.547, 13.126], [-3.792, 7.663, 13.126], [-6.636, -1.642, 13.126], [-5.688, 5.474, 13.126], [-2.844, 2.737, 13.126], [-11.377, -1.095, 13.126], [-10.429, 6.021, 13.126], [-7.585, 3.284, 13.126], [0.0, 0.0, 13.126], [-12.325, 3.832, 13.126], [-9.481, 1.095, 13.126], [-0.948, 4.926, 13.126], [-6.162, 7.937, 13.136], [-3.318, 5.2, 13.136], [-8.059, 5.747, 13.136], [-5.214, 3.011, 13.136], [-2.37, 0.274, 13.136], [-12.799, 6.295, 13.136], [-9.955, 3.558, 13.136], [-7.111, 0.821, 13.136], [-1.422, 7.39, 13.136], [-11.851, 1.368, 13.136], [-9.007, -1.368, 13.136], [-0.474, 2.463, 13.136], [-6.162, 1.916, 11.117], [-3.318, -0.821, 11.117], [-8.059, -0.274, 11.117], [-7.111, 6.842, 11.117], [-4.266, 4.105, 11.117], [-12.799, 0.274, 11.117], [-9.955, -2.463, 11.117], [-9.007, 4.653, 11.117], [-1.422, 1.368, 11.117], [-13.747, 5.2, 11.117], [-10.903, 2.463, 11.117], [-2.37, 6.295, 11.117], [-5.688, -0.547, 11.106], [-4.74, 6.568, 11.106], [-9.481, 7.116, 11.106], [-6.636, 4.379, 11.106], [-3.792, 1.642, 11.106], [-12.325, -2.19, 11.106], [-11.377, 4.926, 11.106], [-8.533, 2.19, 11.106], [-2.844, 8.758, 11.106], [-13.273, 2.737, 11.106], [-10.429, 0.0, 11.106], [-1.896, 3.832, 11.106], [-7.585, 3.284, 9.079], [-4.74, 0.547, 9.079], [-9.481, 1.095, 9.079], [-6.636, -1.642, 9.079], [-5.688, 5.474, 9.079], [-0.948, 4.926, 9.079], [-11.377, -1.095, 9.079], [-10.429, 6.021, 9.079], [-2.844, 2.737, 9.079], [0.0, 0.0, 9.079], [-12.325, 3.832, 9.079], [-3.792, 7.663, 9.079], [-7.111, 0.821, 9.133], [-6.162, 7.937, 9.133], [-9.007, -1.368, 9.133], [-8.059, 5.747, 9.133], [-5.214, 3.011, 9.133], [-0.474, 2.463, 9.133], [-12.799, 6.295, 9.133], [-9.955, 3.558, 9.133], [-2.37, 0.274, 9.133], [-1.422, 7.39, 9.133], [-11.851, 1.368, 9.133], [-3.318, 5.2, 9.133], [-9.007, 4.653, 7.0], [-6.162, 1.916, 7.0], [-10.903, 2.463, 7.0], [-8.059, -0.274, 7.0], [-7.111, 6.842, 7.0], [-2.37, 6.295, 7.0], [-12.799, 0.274, 7.0], [-9.955, -2.463, 7.0], [-4.266, 4.105, 7.0], [-1.422, 1.368, 7.0], [-13.747, 5.2, 7.0], [-5.214, 9.032, 7.0], [-8.533, 2.19, 7.163], [-5.688, -0.547, 7.163], [-10.429, 0.0, 7.163], [-9.481, 7.116, 7.163], [-6.636, 4.379, 7.163], [-1.896, 3.832, 7.163], [-12.325, -2.19, 7.163], [-11.377, 4.926, 7.163], [-3.792, 1.642, 7.163], [-2.844, 8.758, 7.163], [-13.273, 2.737, 7.163], [-4.74, 6.568, 7.163]]}, "structure_after_dft": {"cell_A": [[-1.896, 9.853, 0.0], [-13.273, -3.284, 0.0], [0.0, 0.0, 30.011]], "symbols": ["Zr", "Se", "Se", "Zr", "Se", "Se", "Zr", "Se", "Se", "Zr", "Se", "Se", "Zr", "Se", "Se", "Zr", "Se", "Se", "Zr", "Se", "Se", "Zr", "Se", "Se", "Zr", "Se", "Se", "Zr", "Se", "Se", "Zr", "Se", "Se", "Al", "Al", "Al", "Al", "Al", "Al", "Al", "Al", "Al", "Al", "Al", "Al", "Ni", "Ni", "Ni", "Ni", "Ni", "Ni", "Ni", "Ni", "Ni", "Ni", "Ni", "Ni", "Al", "Al", "Al", "Al", "Al", "Al", "Al", "Al", "Al", "Al", "Al", "Al", "Ni", "Ni", "Ni", "Ni", "Ni", "Ni", "Ni", "Ni", "Ni", "Ni", "Ni", "Ni", "Al", "Al", "Al", "Al", "Al", "Al", "Al", "Al", "Al", "Al", "Al", "Al", "Ni", "Ni", "Ni", "Ni", "Ni", "Ni", "Ni", "Ni", "Ni", "Ni", "Ni", "Ni", "Al", "Al", "Al", "Al", "Al", "Al", "Al", "Al", "Al", "Al", "Al", "Al", "Ni", "Ni", "Ni", "Ni", "Ni", "Ni", "Ni", "Ni", "Ni", "Ni", "Ni", "Ni", "Al", "Al", "Al", "Al", "Al", "Al", "Al", "Al", "Al", "Al", "Al", "Al", "Ni", "Ni", "Ni", "Ni", "Ni", "Ni", "Ni", "Ni", "Ni", "Ni", "Ni", "Ni", "Al", "Al", "Al", "Al", "Al", "Al", "Al", "Al", "Al", "Al", "Al", "Al", "Ni", "Ni", "Ni", "Ni", "Ni", "Ni", "Ni", "Ni", "Ni", "Ni", "Ni", "Ni"], "positions_A": [[-25.138, 2.48, 21.402], [-25.146, 4.701, 22.897], [-23.254, 3.606, 19.739], [-27.026, 5.735, 21.28], [-27.095, 7.93, 22.864], [-25.094, 6.923, 19.764], [-21.314, 2.55, 21.326], [-21.269, 4.735, 22.845], [-19.499, 3.689, 19.528], [-23.24, 5.797, 21.4], [-23.178, 7.981, 22.945], [-21.46, 6.974, 19.632], [-25.147, 9.062, 21.475], [-25.07, 11.301, 22.927], [-23.274, 10.18, 19.795], [-17.494, 2.566, 21.053], [-17.541, 4.684, 22.692], [-15.514, 3.679, 19.482], [-19.434, 5.854, 21.228], [-19.408, 7.99, 22.817], [-17.534, 6.89, 19.605], [-21.331, 9.116, 21.37], [-21.218, 11.357, 22.759], [-19.507, 10.087, 19.505], [-13.758, 2.456, 21.246], [-13.801, 4.639, 22.831], [-11.768, 3.583, 19.78], [-15.608, 5.81, 21.241], [-15.682, 7.976, 22.795], [-13.624, 6.832, 19.598], [-17.539, 9.065, 21.216], [-17.608, 11.288, 22.701], [-15.616, 10.078, 19.54], [-3.823, 7.681, 17.156], [-14.21, 1.662, 17.189], [-5.694, 5.454, 17.177], [-2.819, 2.731, 17.168], [-0.01, 0.033, 17.186], [-10.44, 6.027, 17.255], [-7.58, 3.252, 17.277], [-4.731, 0.518, 17.186], [-12.334, 3.856, 17.263], [-9.471, 1.083, 17.267], [-6.658, -1.661, 17.16], [-11.361, -1.068, 17.176], [-3.32, 5.205, 17.069], [-0.45, 2.539, 17.179], [-5.167, 3.042, 17.19], [-2.37, 0.285, 17.236], [-1.469, 7.357, 17.179], [-9.956, 3.561, 17.069], [-7.075, 0.784, 17.211], [-6.2, 7.859, 17.198], [-11.84, 1.392, 17.033], [-9.01, -1.377, 17.067], [-8.064, 5.719, 17.062], [-12.831, 6.338, 17.194], [-3.318, -0.821, 15.188], [-2.37, 6.295, 15.188], [-7.111, 6.842, 15.188], [-4.266, 4.105, 15.188], [-1.422, 1.368, 15.188], [-9.955, -2.463, 15.188], [-9.007, 4.653, 15.188], [-6.162, 1.916, 15.188], [-13.747, 5.2, 15.188], [-10.903, 2.463, 15.188], [-8.059, -0.274, 15.188], [-12.799, 0.274, 15.188], [-4.74, 6.568, 15.196], [-1.896, 3.832, 15.196], [-6.636, 4.379, 15.196], [-3.792, 1.642, 15.196], [-2.844, 8.758, 15.196], [-11.377, 4.926, 15.196], [-8.533, 2.19, 15.196], [-5.688, -0.547, 15.196], [-13.273, 2.737, 15.196], [-10.429, 0.0, 15.196], [-9.481, 7.116, 15.196], [-12.325, -2.19, 15.196], [-4.74, 0.547, 13.178], [-3.792, 7.663, 13.178], [-6.636, -1.642, 13.178], [-5.688, 5.474, 13.178], [-2.844, 2.737, 13.178], [-11.377, -1.095, 13.178], [-10.429, 6.021, 13.178], [-7.585, 3.284, 13.178], [0.0, 0.0, 13.178], [-12.325, 3.832, 13.178], [-9.481, 1.095, 13.178], [-0.948, 4.926, 13.178], [-6.162, 7.937, 13.185], [-3.318, 5.2, 13.185], [-8.059, 5.747, 13.185], [-5.214, 3.011, 13.185], [-2.37, 0.274, 13.185], [-12.799, 6.295, 13.185], [-9.955, 3.558, 13.185], [-7.111, 0.821, 13.185], [-1.422, 7.39, 13.185], [-11.851, 1.368, 13.185], [-9.007, -1.368, 13.185], [-0.474, 2.463, 13.185], [-6.162, 1.916, 11.173], [-3.318, -0.821, 11.173], [-8.059, -0.274, 11.173], [-7.111, 6.842, 11.173], [-4.266, 4.105, 11.173], [-12.799, 0.274, 11.173], [-9.955, -2.463, 11.173], [-9.007, 4.653, 11.173], [-1.422, 1.368, 11.173], [-13.747, 5.2, 11.173], [-10.903, 2.463, 11.173], [-2.37, 6.295, 11.173], [-5.688, -0.547, 11.153], [-4.74, 6.568, 11.153], [-9.481, 7.116, 11.153], [-6.636, 4.379, 11.153], [-3.792, 1.642, 11.153], [-12.325, -2.19, 11.153], [-11.377, 4.926, 11.153], [-8.533, 2.19, 11.153], [-2.844, 8.758, 11.153], [-13.273, 2.737, 11.153], [-10.429, 0.0, 11.153], [-1.896, 3.832, 11.153], [-7.585, 3.284, 9.144], [-4.74, 0.547, 9.144], [-9.481, 1.095, 9.144], [-6.636, -1.642, 9.144], [-5.688, 5.474, 9.144], [-0.948, 4.926, 9.144], [-11.377, -1.095, 9.144], [-10.429, 6.021, 9.144], [-2.844, 2.737, 9.144], [0.0, 0.0, 9.144], [-12.325, 3.832, 9.144], [-3.792, 7.663, 9.144], [-7.111, 0.821, 9.175], [-6.162, 7.937, 9.175], [-9.007, -1.368, 9.175], [-8.059, 5.747, 9.175], [-5.214, 3.011, 9.175], [-0.474, 2.463, 9.175], [-12.799, 6.295, 9.175], [-9.955, 3.558, 9.175], [-2.37, 0.274, 9.175], [-1.422, 7.39, 9.175], [-11.851, 1.368, 9.175], [-3.318, 5.2, 9.175], [-9.007, 4.653, 7.037], [-6.162, 1.916, 7.037], [-10.903, 2.463, 7.037], [-8.059, -0.274, 7.037], [-7.111, 6.842, 7.037], [-2.37, 6.295, 7.037], [-12.799, 0.274, 7.037], [-9.955, -2.463, 7.037], [-4.266, 4.105, 7.037], [-1.422, 1.368, 7.037], [-13.747, 5.2, 7.037], [-5.214, 9.032, 7.037], [-8.533, 2.19, 7.251], [-5.688, -0.547, 7.251], [-10.429, 0.0, 7.251], [-9.481, 7.116, 7.251], [-6.636, 4.379, 7.251], [-1.896, 3.832, 7.251], [-12.325, -2.19, 7.251], [-11.377, 4.926, 7.251], [-3.792, 1.642, 7.251], [-2.844, 8.758, 7.251], [-13.273, 2.737, 7.251], [-4.74, 6.568, 7.251]]}}], "notes_on_the_results": {"known_limit": "For monolayer ZrSe₂ on NiAl(110), the barriers depend on where in the sheet its HSE06 edges are lined up. If r²SCAN+rVV10's potential is read at the face that is away from the contact, in place of the innermost atoms, the electron barrier is about 0.31 eV lower, and the hole barrier as much higher, which is 30% of the sheet's gap. Which reading is the better is untested here, so that is an uncertainty, and not a correction. Both come from the same runs of our DFT code, and differ because the contact doesn't shift the potential evenly through the sheet.", "notes": ["in the slab's own method the sheet's conduction edge lies at +0.09 eV from the Fermi level, so with 0.1 eV of smearing electrons enter that band and hold the Fermi level there; the electron barrier uses HSE06's edge with its spin–orbit shift, which lies at +0.18 eV from that one", "some of the sheet's atoms lie about a bond's length from the contact's, so mixed states may lie in its gap"]}, "run_times": ["starting structure from the learned potential PET-MAD, 2 runs (153 to 177 atoms): 57 to 68 s each on 16 vCPUs (AMD EPYC).", "r²SCAN+rVV10 relaxation in our DFT code, 2 runs (153 to 177 atoms): 1,843 to 2,147 s each on 60 vCPUs (AMD EPYC, Intel Xeon).", "r²SCAN+rVV10 single point in our DFT code, 2 runs (153 to 177 atoms): 328 to 332 s each on 60 vCPUs (AMD EPYC, Intel Xeon).", "r²SCAN+rVV10 single points on the whole and its two parts in our DFT code, 2 runs (153 to 177 atoms): 505 to 636 s each on 60 vCPUs (Intel Xeon)."]}